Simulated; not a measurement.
{"series": "The resistance of the Σ9 (5 5 11)/(1 1 13)[1-10] asymmetric tilt boundary in cubic conductors", "what_changes": "the conductor, and with it any crystal structure and the boundary's lowest form, such as which element lies on its plane", "about": "These values are gathered from the members' own records, and the series may have further members that aren't given here. A pair of members is compared in the methods that have both. The methods disagree on it if two put it in opposite orders, each by more than any stated margin, and it's otherwise too close to tell if one is within that margin. Signs are counted likewise. A percentage is null where the mean size is within the margin. Agreement between methods doesn't show that they're right.", "quantities": [{"quantity": "the specific resistance at 300 K, in fΩ m²", "methods_and_checks": [{"for": ["Cu (fcc)", "Al (fcc)", "Rh (fcc)"], "about": "Landauer transmission from plane-wave DFT, in r²SCAN, PBEsol and LAK (the meta-GGA of Lebeda, Aschebrock and Kümmel), across one flat, ordered boundary that r²SCAN relaxed from potentials' proposals. The resistance leaves out the perfect crystals' ballistic one. This method missed its lab check. As a share of what measured polycrystals show for each boundary crossed, which is itself uncertain by up to twofold, the median resistance of clean coincidence boundaries was about 90% in Al, 20% in Cu and 20% in Ni. Against less certain measurements it was about 50% in Au and 80% in Mo. Aluminium's coherent twin resisted 9 times as much as in its one measurement, in each of two programs. Earlier studies by this method missed too, as real boundaries in bulk metals resisted more than the calculated ones."}, {"for": ["Ir (fcc)"], "about": "Landauer transmission from plane-wave DFT, in r²SCAN, PBEsol, LAK (the meta-GGA of Lebeda, Aschebrock and Kümmel) and PBEsol+SOC (with spin–orbit coupling), across one flat, ordered boundary that r²SCAN relaxed from potentials' proposals. The resistance leaves out the perfect crystals' ballistic one. This method missed its lab check. As a share of what measured polycrystals show for each boundary crossed, which is itself uncertain by up to twofold, the median resistance of clean coincidence boundaries was about 90% in Al, 20% in Cu and 20% in Ni. Against less certain measurements it was about 50% in Au and 80% in Mo. Aluminium's coherent twin resisted 9 times as much as in its one measurement, in each of two programs. Earlier studies by this method missed too, as real boundaries in bulk metals resisted more than the calculated ones."}], "members": [{"member": "Cu (fcc)", "note": "The bicrystal in which it was searched was distorted even in its grains' middles, so thicker grains may have another form.", "r²SCAN": 0.124, "PBEsol": 0.124, "LAK": 0.128}, {"member": "Al (fcc)", "note": "The bicrystal in which it was searched was distorted even in its grains' middles, so thicker grains may have another form.", "r²SCAN": 0.326, "PBEsol": 0.285, "LAK": 0.336}, {"member": "Ir (fcc)", "note": "In the transmission's longer slab r²SCAN leaves a force of 0.13 eV/Å on a relaxed atom.", "r²SCAN": 0.567, "PBEsol": 0.559, "LAK": 0.587, "PBEsol+SOC": 0.601}, {"member": "Rh (fcc)", "note": "The bicrystal in which it was searched was distorted even in its grains' middles, so thicker grains may have another form. An atom moved by 0.2 Å in the last relaxation, so this form differs from the bicrystal's.", "r²SCAN": 0.398, "PBEsol": 0.407, "LAK": 0.386}], "agreement": {"margin": 0.02, "all methods": {"on_each_member's_sign": {"agree": 4, "disagree": 0}, "on_each_pair's_order": {"agree": 6, "disagree": 0}}, "PBEsol against r²SCAN": {"on_each_member's_sign": {"agree": 4, "disagree": 0}, "on_each_pair's_order": {"agree": 6, "disagree": 0}, "mean_difference": -0.01, "mean_absolute_difference_as_percent_of_the_mean_size": 4.1, "mean_absolute_difference_in_changes_between_members_as_percent_of_their_mean_size": 11.3}, "LAK against r²SCAN": {"on_each_member's_sign": {"agree": 4, "disagree": 0}, "on_each_pair's_order": {"agree": 6, "disagree": 0}, "mean_difference": 0.0055, "mean_absolute_difference_as_percent_of_the_mean_size": 3.3, "mean_absolute_difference_in_changes_between_members_as_percent_of_their_mean_size": 7.3}}}]}